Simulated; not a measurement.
{"formula": "Pd7ZnBi2As2", "space_group": "C2/m", "property": "orbital make-up of the electronic states", "method": {"name": "r²SCAN, with Löwdin's projections of the states", "program": "our DFT code", "known_error": "In our tests on 61 crystals, our DFT code and VASP agreed within 0.05 eV on a centre and 1 point on a share nine times in ten, but another choice of orbitals often changes a share by 10 to 60% of itself, and typically moves a centre by 0.1 eV, or by 0.3 for an early metal's d and 0.7 for a metal's p."}, "notes": ["Our DFT code projects the states on free atoms' orbitals, made orthogonal by Löwdin's method, and our own script averages over energy, so counts and shares are approximate.", "A shell's centre is the mean energy of the middle 80% of its filled states, over all its element's atoms, and its marks are the means around their 10% and 90% points. Its count includes its share of the bonds, so a formally empty shell has one too.", "In our tests against measurement (in arXiv:1505.05245 and arXiv:2007.11150), r²SCAN put the d states of Zn and Cd 1.6 to 3.2 eV too high.", "Energies are from the Fermi level, and states are counted down to −12 eV, or −17 for Zn 3d, Bi 6s, Bi 6p, As 4s and As 4p. A shell may have gaps between its marks, so its centre is a mean and needn't be a level. Weight in a distant band can pull a mark far out, and the centre too.", "Densities of states are of both spins, and are converged to about 5%, except beside narrow peaks and in dips. Those at the Fermi level are averaged over about 0.1 eV, so beside a steep edge they take in its tail.", "The rest of the states lies in shells that aren't named, such as most elements' outer s, or in no orbital, as between the atoms. Most metals' empty p shells aren't projected on, so their neighbours' counts and shares take in part of that weight.", "These states are calculated without spin–orbit coupling, which would split Bi 6p."], "structure": {"cell": {"a": 5.665, "b": 5.671, "c": 14.1, "beta": 96.75}, "sites": [["Pd", "2a", 0, 0, 0], ["Pd", "4i", 0.1286, 0, 0.4126], ["Pd", "8j", 0.21, 0.2501, 0.8659], ["Zn", "2b", 0, 0.5, 0], ["Bi", "4i", 0.3715, 0, 0.5992], ["As", "4i", 0.0698, 0, 0.2357]], "relaxed_in": "r²SCAN", "starting_structure": "a calculated one from the Alexandria database"}, "values": {"filled_shells": {"Pd 4d": {"electrons_per_atom": 9.3, "centre_eV": -3.06, "lower_mark_eV": -5.0, "upper_mark_eV": -1.3}, "Zn 3d": {"electrons_per_atom": 10.0, "centre_eV": -6.9, "lower_mark_eV": -7.0, "upper_mark_eV": -6.3}, "Bi 6s": {"electrons_per_atom": 1.8, "centre_eV": -10.86, "lower_mark_eV": -12.3, "upper_mark_eV": -4.6}, "Bi 6p": {"electrons_per_atom": 3.0, "centre_eV": -3.07, "lower_mark_eV": -5.7, "upper_mark_eV": -0.5}, "As 4s": {"electrons_per_atom": 1.7, "centre_eV": -11.38, "lower_mark_eV": -12.3, "upper_mark_eV": -4.5}, "As 4p": {"electrons_per_atom": 3.4, "centre_eV": -3.77, "lower_mark_eV": -5.8, "upper_mark_eV": -0.6}}, "states_at_the_fermi_level_per_eV_per_atom": 0.41, "mean_states_per_eV_per_atom_in_ranges_from_the_fermi_level": {"−1.5 to 0 eV": 0.72, "−0.3 to 0 eV": 0.46, "0 to 0.3 eV": 0.41, "0 to 1.5 eV": 0.39}, "shares_at_the_fermi_level_percent": {"Pd 4d": 34, "Bi 6p": 26, "As 4p": 21, "As 4s": 2, "Bi 6s": 1, "the rest": 16}, "states_at_the_fermi_level_per_eV_per_atom_of_its_element": {"Pd 4d": 0.24, "Zn 3d": 0.01, "Bi 6s": 0.032, "Bi 6p": 0.64, "As 4s": 0.042, "As 4p": 0.52}}, "ground_state": {"method": "r²SCAN", "program": "our DFT code", "energy_above_hull_meV_per_atom": 86, "magnetic_order": "none"}, "notes_on_the_results": {"notes": ["Within 1.5 eV of the Fermi level the density of states, per eV and atom and averaged over about 0.1 eV, is highest (1.23) at the lower end of that range. Within 1.5 eV of the Fermi level it is lowest (0.34) at +0.60 eV."]}, "run_times": {"this_property": ["Our DFT code, r²SCAN single point with density of states (12 atoms, 243 k-points, 1,445-point k-mesh for the density of states): 64 s on 16 vCPUs (Intel Xeon)."]}}